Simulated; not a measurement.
{"formula": "La2AgZn4Si3", "space_group": "P-4m2", "property": "orbital make-up of the electronic states", "method": {"name": "r²SCAN, with Löwdin's projections of the states", "program": "our DFT code", "known_error": "In our tests on 61 crystals, our DFT code and VASP agreed within 0.05 eV on a centre and 1 point on a share nine times in ten, but another choice of orbitals often changes a share by 10 to 60% of itself, and typically moves a centre by 0.1 eV, or by 0.3 for an early metal's d and 0.7 for a metal's p."}, "notes": ["Our DFT code projects the states on free atoms' orbitals, made orthogonal by Löwdin's method, and our own script averages over energy, so counts and shares are approximate.", "A shell's centre is the mean energy of the middle 80% of its filled states, over all its element's atoms, and its marks are the means around their 10% and 90% points. Its count includes its share of the bonds, so a formally empty shell has one too.", "In our tests against measurement (in arXiv:1505.05245 and arXiv:2007.11150), r²SCAN put the d states of Zn and Cd 1.6 to 3.2 eV too high.", "Energies are from the Fermi level, and states are counted down to −12 eV, or −17 for La 5d, Zn 3d and Si 3p. A shell may have gaps between its marks, so its centre is a mean and needn't be a level. Weight in a distant band can pull a mark far out, and the centre too.", "Densities of states are of both spins, and are converged to about 5%, except beside narrow peaks and in dips. Those at the Fermi level are averaged over about 0.1 eV, so beside a steep edge they take in its tail.", "The rest of the states lies in shells that aren't named, such as most elements' outer s, or in no orbital, as between the atoms. Most metals' empty p shells aren't projected on, so their neighbours' counts and shares take in part of that weight.", "The d shell of La is wide enough to take in part of the neighbours' states, so its weight in the filled states and at the Fermi level can be too high.", "The f shell of La is empty in the free atom, so its count is mixed in from other states, and its weight in the filled states and at the Fermi level depends much on the projection."], "structure": {"cell": {"a": 4.262, "c": 10.445}, "sites": [["La", "2g", 0, 0.5, 0.2556], ["Ag", "1a", 0, 0, 0], ["Zn", "1c", 0.5, 0.5, 0.5], ["Zn", "1d", 0, 0, 0.5], ["Zn", "2g", 0, 0.5, 0.8657], ["Si", "1b", 0.5, 0.5, 0], ["Si", "2g", 0, 0.5, 0.6332]], "relaxed_in": "r²SCAN", "starting_structure": "a calculated one from the Alexandria database"}, "values": {"filled_shells": {"La 5d": {"electrons_per_atom": 2.5, "centre_eV": -2.8, "lower_mark_eV": -7.8, "upper_mark_eV": -0.5}, "La 4f": {"electrons_per_atom": 0.2, "centre_eV": -2.03, "lower_mark_eV": -5.9, "upper_mark_eV": -0.3}, "Ag 4d": {"electrons_per_atom": 9.8, "centre_eV": -5.35, "lower_mark_eV": -6.7, "upper_mark_eV": -4.2}, "Zn 3d": {"electrons_per_atom": 9.9, "centre_eV": -7.96, "lower_mark_eV": -8.3, "upper_mark_eV": -7.5}, "Si 3p": {"electrons_per_atom": 3.6, "centre_eV": -3.23, "lower_mark_eV": -6.7, "upper_mark_eV": -1.2}}, "states_at_the_fermi_level_per_eV_per_atom": 0.24, "mean_states_per_eV_per_atom_in_ranges_from_the_fermi_level": {"−1.5 to 0 eV": 0.31, "−0.3 to 0 eV": 0.22, "0 to 0.3 eV": 0.27, "0 to 1.5 eV": 0.46}, "shares_at_the_fermi_level_percent": {"La 5d": 45, "Si 3p": 19, "La 4f": 6, "Ag 4d": 2, "Zn 3d": 1, "the rest": 27}, "states_at_the_fermi_level_per_eV_per_atom_of_its_element": {"La 5d": 0.53, "La 4f": 0.068, "Ag 4d": 0.04, "Zn 3d": 0.008, "Si 3p": 0.15}}, "ground_state": {"method": "r²SCAN", "program": "our DFT code", "energy_above_hull_meV_per_atom": 42, "magnetic_order": "none"}, "notes_on_the_results": {"notes": ["Within 1.5 eV of the Fermi level the density of states, per eV and atom and averaged over about 0.1 eV, is highest (0.82) at the upper end of that range. Within 1.5 eV of the Fermi level it is lowest (0.16) at +0.45 eV."]}, "run_times": {"this_property": ["Our DFT code, r²SCAN single point with density of states (10 atoms, 256 k-points, 1,792-point k-mesh for the density of states): 27 s on 16 vCPUs (AMD EPYC)."]}}